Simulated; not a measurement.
{"formula": "NbWMo", "space_group": "P3m1", "property": "plasma frequency and Fermi velocity", "method": {"name": "r²SCAN", "program": "The DFT code and BoltzTraP2 26.3.1", "known_error": "In our tests on 28 metals, its plasma frequencies missed the measured ones by 13% in the median and were mostly too high, most of all in the magnets Fe and FeSn, at 1.7 and 2.6 times the measured."}, "notes": ["BoltzTraP2 interpolated the bands from 449 irreducible k-points. The sums over the Fermi surface are at 300 K, without spin–orbit coupling. The plasma frequency is Drude's, unscreened. All electrons are taken to have one mean free path λ, which isn't calculated. Correlations that make electrons heavier are left out."], "caution": "The crystal's structure or ground state is in some doubt; see the notes after the results.", "values": {"plasma_frequency_eV": 7.63, "rms_fermi_velocity_1e5_m_per_s": 9.12, "resistivity_times_mean_free_path_1e-16_ohm_m2": 7.98, "lowest_plasma_frequency_eV": 7.54, "highest_plasma_frequency_eV": 7.8, "resistivity_times_mean_free_path_along_best_axis_1e-16_ohm_m2": 7.7, "resistivity_times_mean_free_path_along_worst_axis_1e-16_ohm_m2": 8.13}, "structure": {"cell": {"a": 4.522, "c": 2.776}, "sites": [["Nb", "1a", 0, 0, 0], ["W", "1b", "1/3", "2/3", 0.3474], ["Mo", "1c", "2/3", "1/3", 0.6707]], "relaxed_in": "r²SCAN", "starting_structure": "a calculated one from the Alexandria database"}, "ground_state": {"method": "r²SCAN", "program": "dft", "energy_above_hull_meV_per_atom": 35, "magnetic_order": "none"}, "notes_on_the_results": {"notes": ["The plasma frequency is 7.54 eV in the ab plane and 7.80 along c, with a root mean square of 7.63. On their own k-mesh, these sums have 0.44 states per eV and atom at the Fermi level.", "The resistivity times λ is 8.13 × 10⁻¹⁶ Ω m² in the ab plane and 7.70 along c, with a harmonic mean of 7.98.", "The remaining notes are on the crystal's structure and ground state.", "Another structure of this formula, one from Alexandria in space group I4mm, lies 20 meV per atom below the crystal."]}, "run_times": {"this_property": ["r²SCAN single point with band energies, 3 runs (3 atoms, 1,050 k-points): from 13 s (bands at 190 k-points) to 31 s (bands at 320 k-points) on 4 vCPUs (Intel Xeon), summing to 62 s.", "BoltzTraP2, band interpolation and Boltzmann transport, 2 runs (3 atoms): 8 s (4 bands, 190 irreducible k-points) and 11 s (5 bands, 449 irreducible k-points) on 4 vCPUs (Intel Xeon).", "Together these used 5.4 vCPU-minutes."]}}